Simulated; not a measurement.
{"formula": "CuAlO2", "space_group": "P6_3/mmc", "property": "dielectric response", "method": {"name": "r²SCAN perturbation theory, at 0 K", "program": "dft", "known_error": "In our tests against measurements, in r²SCAN, electronic permittivities over 5, in transition metals' compounds, were typically 16% too high (12 crystals), and static ones under 20 in those compounds were 13% off (10, mostly measured at room temperature)."}, "notes": ["Our six compounds of Cu had electronic permittivities 15 to 38% too high.", "The indices and the reflectance, at normal incidence, hold well below the gap and above the vibrations, and the polarisability is by Clausius and Mossotti's relation. A single permittivity is a mean over directions, and the single index and the reflectance follow from the mean electronic permittivity. The principal indices are listed lowest first, and the birefringence is their spread.", "Tensors have x along a and y in the plane of a and b, and a Born tensor is that of the atom at its site's listed position, with a row for each direction of the field.", "The listed frequencies are harmonic, at Γ and transverse, with each degenerate set given once. Stability away from Γ wasn't calculated.", "The remaining notes are on the crystal's structure and ground state.", "r²SCAN puts Cu's and Ag's filled d levels too high, so such a compound's gap is typically 0.8 to 1.5 eV too narrow, and can close."], "structure": {"cell": {"a": 2.845, "c": 11.295}, "sites": [["Cu", "2c", "1/3", "2/3", 0.25], ["Al", "2a", 0, 0, 0], ["O", "4f", "1/3", "2/3", 0.0853]], "relaxed_in": "r²SCAN", "starting_structure": "a measured one from the Crystallography Open Database"}, "values": {"static_permittivity": 9.05, "electronic_permittivity": 5.25, "ionic_permittivity": 3.79, "refractive_index": 2.29, "principal_refractive_indices": [2.046, 2.405, 2.405], "birefringence": 0.359, "reflectance_below_the_gap": 0.154, "electronic_polarisability_Å3_per_formula_unit": 5.54, "static_permittivity_tensor": [[10.2, 0, 0], [0, 10.2, 0], [0, 0, 6.71]], "electronic_permittivity_tensor": [[5.78, 0, 0], [0, 5.78, 0], [0, 0, 4.19]], "born_charges_e": [{"site": "Cu", "mean": 1.07, "tensor": [[0.85, 0, 0], [0, 0.85, 0], [0, 0, 1.52]]}, {"site": "Al", "mean": 3.04, "tensor": [[3.08, 0, 0], [0, 3.08, 0], [0, 0, 2.95]]}, {"site": "O", "mean": -2.05, "tensor": [[-1.96, 0, 0], [0, -1.96, 0], [0, 0, -2.24]]}], "infrared_active_frequencies_cm-1": [158, 465, 507, 696], "permittivity_that_each_adds": [0.25, 0.0, 2.7, 0.84], "other_optical_frequencies_cm-1": [77, 108, 270, 340, 427, 442, 498, 773, 811, 862], "highest_polar_longitudinal_frequency_cm-1": 881}, "measured": ["Measured on CuAlO2 (R-3m): electronic permittivity 5.1 (single crystal, in the basal plane, fit to refractive-index dispersion from interference fringes).", "Measured on CuAlO2 (rhombohedral delafossite, R-3m): highest zone-centre phonon 767.2 cm⁻¹ (Raman spectroscopy).", "Measured on CuAlO2 (R-3m): static permittivity 5.5 (single crystal, along c, polarized infrared reflectance)."], "ground_state": {"method": "r²SCAN", "program": "dft", "energy_above_hull_meV_per_atom": 0, "magnetic_order": "none"}, "notes_on_the_results": {"notes": ["Of the 3.79 that the ions add to the mean permittivity, 2.70 comes from the vibration at 507 cm⁻¹ (kinetic energy 51% O and 49% Al) and 0.84 from that at 696 cm⁻¹ (62% O and 35% Al). The lowest vibration that adds 0.1 or more is at 158 cm⁻¹ (48% Cu, 29% Al and 23% O), and adds 0.25. The polar vibrations' mean frequency, weighted by what each adds and taken over inverse squares, is 412 cm⁻¹.", "The lowest optical vibration's kinetic energy is 52% O and 48% Al, and the highest one's 61% O and 39% Al.", "The structure's symmetry forbids piezoelectricity."]}, "run_times": {"this_property": ["r²SCAN DFPT Γ-point phonons, permittivity and Born charges with their ground state (8 atoms, 300 k-points, 400-point k-mesh for the field's response in a reduced basis): 40 s on 16 vCPUs (AMD EPYC)."]}}